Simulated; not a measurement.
{"formula": "CoPdSb2", "space_group": "P-3m1", "property": "surface energy and work function", "of": {"face": "(0 0 0 1)", "terminations": ["Sb, with Co at 1.17 Å beneath it as cut", "Pd, with Sb at 1.53 Å beneath it as cut"]}, "method": {"name": "r²SCAN on a slab", "program": "dft", "known_error": "In our r²SCAN tests on four faces of Fe and Ni, work functions were 0.25 to 1.0 eV too low, and Fe's mean surface energy matched measurement; other magnets' are untested."}, "notes": ["The slab was started in the crystal's magnetic order, and no other was tried at the face.", "The surface stress is rough: in our test on one face of a metal, it went from 0.8 to 1.9 N/m with the mesh and the thickness.", "The moments are sizes, for each element's outermost atoms, however deep those lie. Each is within a sphere whose radius is about 0.4 of its atom's shortest bond, so a change in that bond at the face changes the value by that alone.", "The cut breaks 21.9 Pd–Sb (2.76 Å) and 7.3 Co–Pd (2.70 Å) bonds per nm², for the two new faces together.", "The slab's two sides differ, so its energy and stress are their means, and any pair of numbers is in the order of the terminations.", "The slab is bare and stoichiometric. A learned potential (PET-OMat) chose its cut and starting positions, from which r²SCAN relaxed it, with its middle held. A reconstruction may have been missed, and no other thickness was tried.", "The values leave out spin–orbit coupling.", "The remaining notes are on the crystal's structure and ground state.", "r²SCAN puts the magnetic metals Cr, Fe and Co too low in energy beside many of their compounds, so one that has been made can seem unstable, most of all where that element is among its competing phases."], "caution": "The crystal's structure or ground state is in some doubt; see the notes after the results.", "structure": {"cell": {"a": 3.979, "c": 5.405}, "sites": [["Co", "1a", 0, 0, 0], ["Pd", "1b", 0, 0, 0.5], ["Sb", "2d", "1/3", "2/3", 0.217]], "relaxed_in": "r²SCAN", "starting_structure": "a calculated one, made by putting other elements into a structure from the Materials Project or the Crystallography Open Database and relaxing it with the learned potential PET-OMat", "slab": {"atoms": 16, "thickness_A": 10.8, "surface_cell": {"a": 3.99, "b": 6.88, "gamma": 90.0}}}, "values": {"mean_surface_energy_J_per_m2": 1.16, "work_function_eV": [4.63, 4.04], "mean_tensile_surface_stress_averaged_over_directions_N_per_m": 0.6, "outer_atoms_move_out_from_slab_middle_A": [{"Sb": 0.01}, {"Pd": -0.09}], "moment_within_spheres_of_topmost_atoms_μB": [{"Co": 1.06}, {"Co": 1.11}], "their_moment_within_spheres_in_the_crystal_μB": [{"Co": 0.58}, {"Co": 0.58}]}, "ground_state": {"method": "r²SCAN", "program": "dft", "energy_above_hull_meV_per_atom": 42, "magnetic_order": "antiferromagnetic"}, "notes_on_the_results": {"notes": ["Another cut of this face gives 1.16 J/m².", "The remaining notes are on the crystal's structure and ground state.", "DFT often gives a metal weak moments that the real one lacks, so this one's may not be real.", "In its magnetic order, a distortion strains the crystal by up to 0.3%, which is averaged out in the structure that is given."]}, "run_times": {"this_property": ["The learned potential PET-OMat, first guess at the structure, which DFT may not use (8 atoms): 8 s on 4 vCPUs (Intel Xeon).", "The learned potential PET-OMat, screening and relaxations of candidate slabs, 3 runs (at most 96 atoms): from 24 s (1 face) to 2.0 min (12 faces) on 16 vCPUs, summing to 4.1 min.", "r²SCAN relaxation in a fixed cell, 5 runs (spin-polarised, cell with vacuum): from 53 s (16 atoms, 60 k-points, 6 steps) to 6.8 min (32 atoms, 30 k-points, 5 steps) on 16 vCPUs, summing to 15 min.", "r²SCAN single point, 8 runs (spin-polarised): from 60 s (8 atoms, 1,344 k-points) to 5.0 min (32 atoms, 63 k-points, cell with vacuum) on 16 vCPUs, summing to 18 min.", "Together these used 9.9 vCPU-hours.", "These runs were for 5 cuts of its faces together."]}}